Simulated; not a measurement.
{"formula": "Gd4B3C4", "space_group": "P2/m", "property": "plasma frequency and Fermi velocity", "method": {"name": "r²SCAN", "program": "The DFT code and BoltzTraP2 26.3.1", "known_error": "In our tests on 28 metals, its plasma frequencies missed the measured ones by 13% in the median and were mostly too high, most of all in the magnets Fe and FeSn, at 1.7 and 2.6 times the measured."}, "notes": ["BoltzTraP2 interpolated the bands from 2500 irreducible k-points. The sums over the Fermi surface are at 300 K, without spin–orbit coupling. The plasma frequency is Drude's, unscreened. All electrons are taken to have one mean free path λ, which isn't calculated. Correlations that make electrons heavier are left out.", "These are the figures of the magnetic order that is given, and can change much with that order.", "The remaining notes are on the crystal's structure and ground state.", "r²SCAN can choose the wrong magnetic order in a metal."], "caution": "The crystal's structure or ground state is in some doubt; see the notes after the results.", "values": {"plasma_frequency_eV": 2.64, "rms_fermi_velocity_1e5_m_per_s": 4.92, "resistivity_times_mean_free_path_1e-16_ohm_m2": 36.8, "lowest_plasma_frequency_eV": 1.61, "highest_plasma_frequency_eV": 3.06, "resistivity_times_mean_free_path_along_best_axis_1e-16_ohm_m2": 28.0, "resistivity_times_mean_free_path_along_worst_axis_1e-16_ohm_m2": 94.8}, "structure": {"cell": {"a": 3.651, "b": 3.66, "c": 11.967, "beta": 97.18}, "sites": [["Gd", "2m", 0.2384, 0, 0.3466], ["Gd", "2n", 0.3522, 0.5, 0.8648], ["B", "1a", 0, 0, 0], ["B", "2n", 0.1788, 0.5, 0.5492], ["C", "2m", 0.1349, 0, 0.1208], ["C", "2n", 0.2676, 0.5, 0.6718]], "relaxed_in": "r²SCAN", "starting_structure": "a measured one from the Crystallography Open Database"}, "ground_state": {"method": "r²SCAN", "program": "dft", "energy_above_hull_meV_per_atom": 5, "magnetic_order": "antiferromagnetic", "kind_of_order_is_decided_in_this_method": false}, "notes_on_the_results": {"notes": ["The plasma frequency is 3.06 eV at 3° from a, 2.98 along b and 1.61 at 3° from the normal to the ab plane, with a root mean square of 2.64. On their own k-mesh, these sums have 0.16 states per eV and atom at the Fermi level.", "The resistivity times λ is 28.0 × 10⁻¹⁶ Ω m² along b, 28.2 at 3° from a and 94.8 at 3° from the normal to the ab plane, with a harmonic mean of 36.8.", "The remaining notes are on the crystal's structure and ground state.", "The crystal's relaxation began in space group P-1 with 11 atoms in the primitive cell, and ended within 0.03 Å of the higher symmetry of space group P2/m.", "The magnetic order is undecided, since the lowest states are too close to rank with confidence."]}, "run_times": {"this_property": ["r²SCAN single point with band energies, 15 runs (22 atoms, 280 k-points, spin-polarised): from 67 s (bands at 357 k-points) to 1.8 min (bands at 320 k-points) on 16 vCPUs (AMD EPYC), summing to 23 min.", "BoltzTraP2, band interpolation and Boltzmann transport, 4 runs (22 atoms, 16 bands): from 6 s (114 irreducible k-points) to 39 s (2,500 irreducible k-points) on 4 vCPUs (AMD EPYC), summing to 60 s.", "Together these used 6.1 vCPU-hours."]}}